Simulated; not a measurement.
{"property": "formation energy and charge levels of a defect in a 2D semiconductor or insulator", "host": "monolayer MoS₂ (2H)", "formula": "MoS2", "defect": "Zr on a site of Mo", "symbol": "Zr_Mo", "series": ["Atoms on a site of Mo, in monolayer MoS₂, with what is put in changing", "Monolayers with Zr on the site of a cation, with the host changing", "Zr_Mo in monolayer MoS₂, with the biaxial strain changing"], "method": "Plane-wave PAW DFT in our DFT code, on a free-standing monolayer that repeats only in its plane, with no symmetry and no vibrations. r²SCAN+rVV10 made 60 rough relaxations in a cell of 48 sites at one k-point, from different sites, remade bonds, random moves and net spins, and from the lowest neutral shapes among 120 relaxations in the learned potential PET-MAD and in another. r²SCAN+rVV10 relaxed the lowest few at each charge in the main cell of 108 sites at Γ, and HSE06, which has no dispersion here, relaxed the lowest few of those, and each charge's shape at the next. r²SCAN+rVV10 also tried HSE06's lowest. rev-vdW-DF2 relaxed only r²SCAN+rVV10's lowest, or failing that HSE06's. Each of these three functionals has its own lattice, which is held. Forces were brought under 0.025 eV/Å. The charges from −2 to +2 were tried. The screened hybrid is a single point on HSE06's structure. It is r²SCAN with a share of exact exchange that follows the sheet's calculated screening, from 6% at short range to 100% at long range. Spin–orbit coupling is only in the values that name it, which are single points with any moment along the normal. Each listed charge's lowest state in the main cell was tested by our DFT code's search for lower electronic states. A charged cell is corrected to a lone defect by our own form of the dielectric-slab correction (after Komsa and others, Phys. Rev. X 4, 031044), with r²SCAN+rVV10's static polarisabilities and the far atoms' potentials.", "lab_check_and_known_error": "This kind missed its lab check for levels, sites and ionisation energies, and passed it for the type of doping. The levels were measured by tunnelling in Mo and W dichalcogenides on substrates, while these sheets are free, and are themselves uncertain by 0.1 to 0.35 eV. With spin–orbit shifts added, HSE06's one-electron levels missed 21 measured depths by 0.30 eV on average (14% of the gap, against a mark of 10%), mostly by being shallower, and ordered 87% of clearly different pairs rightly. Its charge transition levels missed 12 by 0.29 eV (15%), the screened hybrid's by 0.27 (14%), and both ordered only 55% rightly. HSE06 had the measured type of doping in 24 of 26 cases, and the site, shape or spin in 10 of 14, some of them measured on thicker crystals, and two hosts' ionisation energies missed by 3% on average. Before doubtful measurements were set aside those were 25 of 29, 10 of 15 and, for three hosts, 6%. No formation energy was checked against a measurement. In r²SCAN+rVV10, and mostly in Mo and W dichalcogenides, a cell about twice as large moved formation energies and levels by 0.02 eV on average (under 1% of the mean energy or gap), though a shallow carrier's can move by 0.2. In that functional VASP repeated 49 formation energies to 0.02 eV on average (0.7% of their mean size), and 99 levels to under 0.01 eV (0.3% of the gap). In 59 cases from across this kind, a search with three times the starts found an HSE06 state that was over 0.1 eV lower (4% of a typical gap) at 10 of 195 charges, by up to 0.85 eV, though at none in a Mo or W dichalcogenide.", "definitions": "A defect counts as named while its guests stay near their sites and no other atom leaves its own by most of a bond. Other defects of the same atoms, such as swaps, weren't searched in full. Charge transition levels are thermodynamic, between the lowest shapes and spins found at each charge, and include the weakly screened energy of charging a sheet in vacuum. Of the band gaps, only the screened hybrid's and G₀W₀'s have that energy too, so a level just beyond another method's edge (a negative depth) can be inside a free sheet's gap. The screened hybrid's depths can be a few tenths of an eV too large, as its gap is mostly wider than G₀W₀'s and lacks spin–orbit coupling. A substrate or a dielectric would narrow the gap, and make donors and acceptors shallower. A carrier spreads over the cell if its mean weight on the outer half of the atoms is over 60% of that on all. A charge that is only such a carrier isn't counted, and a method that doesn't hold a charge has no value for its levels. A defect that is positive at mid-gap acts as a donor, and one that is negative as an acceptor, while a neutral one may still be a deep trap. There two charges are given where a level lies within 0.1 eV, and a neutral defect's spread carrier counts as given up. The screening length is 2π times the in-plane polarisability. One-electron levels are Kohn–Sham eigenvalues above that method's valence band, aligned by the far atoms with no charge correction. They're among the ten bands on either side of the last filled one, less those that spread over the cell. Without spin or spin–orbit coupling each holds two electrons. HSE06's solid reservoirs have r²SCAN+rVV10's cells, which are scaled to its own minimum unless they hold layers, chains or molecules. In a limit that is rich in one of the host's elements, the monolayer sets the other's, and no further compound is considered. A method in which the monolayer is unstable against its elements has no such limits. Heights count from the bent sheet, and nearest atoms are in Å from the defect's middle, with z along the normal. Moments are Hirshfeld's. A small v is a vacancy.", "notes": ["Zr_Mo(+1) has another spin within 0.05 eV in HSE06, so its spin is undecided.", "Zr_Mo(+1) has opposed moments in HSE06, which favours them, so it may be a broken-symmetry stand-in for the true spin state. Its largest moment is 0.3 μB there, and 0.3 in r²SCAN+rVV10.", "Zr_Mo(0) has another spin within 0.05 eV in HSE06, so its spin is undecided.", "Zr_Mo(0) has opposed moments in HSE06, which favours them, so it may be a broken-symmetry stand-in for the true spin state. Its largest moment is 0.3 μB there, and 0.2 in r²SCAN+rVV10.", "In HSE06 the level to the charge +2 lies well inside the valence band, and isn't listed."], "host_values": {"lattice_constants_Å": {"HSE06": [3.15], "r²SCAN+rVV10": [3.172], "rev-vdW-DF2": [3.17]}, "bonds_in_HSE06_Å": {"Mo–S": [2.39]}, "band_gap_eV": {"HSE06": 2.22, "screened hybrid": 2.75, "r²SCAN+rVV10": 1.77, "rev-vdW-DF2": 1.73, "r²SCAN+rVV10 with spin–orbit coupling": 1.73, "G₀W₀ from r²SCAN, on HSE06's structure": 2.49}, "valence_band_from_the_vacuum_eV": {"HSE06": -6.38, "screened hybrid": -6.66, "r²SCAN+rVV10": -6.16, "rev-vdW-DF2": -6.16, "r²SCAN+rVV10 with spin–orbit coupling": -6.12}, "static_screening_length_in_r²SCAN+rVV10_Å": 42.2, "formation_energy_eV_per_formula_unit": {"HSE06": -2.92, "r²SCAN+rVV10": -2.78, "rev-vdW-DF2": -2.68}}, "formation_energy_when_neutral_eV": {"from hcp Zr and bcc Mo": {"HSE06": -0.15, "r²SCAN+rVV10": -0.41, "rev-vdW-DF2": -0.19}, "on the two limits": "They are lower bounds, since a guest's own compounds with the host's elements may form first, which can raise them by several eV.", "Mo-rich, with Zr from hcp Zr": {"HSE06": -0.15, "r²SCAN+rVV10": -0.41, "rev-vdW-DF2": -0.19}, "S-rich, with Zr from hcp Zr": {"HSE06": -3.07, "r²SCAN+rVV10": -3.18, "rev-vdW-DF2": -2.87}}, "charge_with_the_Fermi_level_at_mid_gap": {"HSE06": "-1", "screened hybrid": "-1", "r²SCAN+rVV10": "-1", "rev-vdW-DF2": "-1"}, "charges_stable_within_the_gap": {"HSE06": [0, -1, -2], "screened hybrid": [1, 0, -1, -2]}, "charge_transition_levels": [{"transition": "(+1/0)", "from_the_vacuum_eV": {"HSE06": -6.4, "screened hybrid": -6.4, "r²SCAN+rVV10": -6.37, "rev-vdW-DF2": -6.4, "r²SCAN+rVV10 with spin–orbit coupling": -6.35}, "above_the_valence_band_eV": {"HSE06": -0.03, "screened hybrid": 0.26, "r²SCAN+rVV10": -0.21, "rev-vdW-DF2": -0.24, "r²SCAN+rVV10 with spin–orbit coupling": -0.23}, "below_the_conduction_band_eV": {"HSE06": 2.25, "screened hybrid": 2.49, "r²SCAN+rVV10": 1.98, "rev-vdW-DF2": 1.97, "r²SCAN+rVV10 with spin–orbit coupling": 1.96}}, {"transition": "(0/-1)", "from_the_vacuum_eV": {"HSE06": -5.5, "screened hybrid": -5.5, "r²SCAN+rVV10": -5.48, "rev-vdW-DF2": -5.51, "r²SCAN+rVV10 with spin–orbit coupling": -5.47}, "above_the_valence_band_eV": {"HSE06": 0.88, "screened hybrid": 1.16, "r²SCAN+rVV10": 0.68, "rev-vdW-DF2": 0.65, "r²SCAN+rVV10 with spin–orbit coupling": 0.65}, "below_the_conduction_band_eV": {"HSE06": 1.35, "screened hybrid": 1.6, "r²SCAN+rVV10": 1.09, "rev-vdW-DF2": 1.08, "r²SCAN+rVV10 with spin–orbit coupling": 1.08}}, {"transition": "(-1/-2)", "from_the_vacuum_eV": {"HSE06": -4.55, "screened hybrid": -4.53, "r²SCAN+rVV10": -4.47, "rev-vdW-DF2": -4.53, "r²SCAN+rVV10 with spin–orbit coupling": -4.47}, "above_the_valence_band_eV": {"HSE06": 1.83, "screened hybrid": 2.12, "r²SCAN+rVV10": 1.69, "rev-vdW-DF2": 1.63, "r²SCAN+rVV10 with spin–orbit coupling": 1.65}, "below_the_conduction_band_eV": {"HSE06": 0.4, "screened hybrid": 0.63, "r²SCAN+rVV10": 0.08, "rev-vdW-DF2": 0.09, "r²SCAN+rVV10 with spin–orbit coupling": 0.08}}], "agreement_of_the_methods": "HSE06, r²SCAN+rVV10 and rev-vdW-DF2 agree on the sign of the formation energy from the elements, and span 0.26 eV, or 63% of the largest. HSE06, screened hybrid, r²SCAN+rVV10 and rev-vdW-DF2 agree on its charge at mid-gap. From the vacuum, the 4 functionals' (+1/0) levels span 0.03 eV, or 1% of HSE06's gap. From the vacuum, the 4 functionals' (0/-1) levels span 0.03 eV, or 1% of HSE06's gap. From the vacuum, the 4 functionals' (-1/-2) levels span 0.08 eV, or 4% of HSE06's gap.", "states": [{"charge": 1, "method": "HSE06", "net_spin_μB": 1, "structure": "One Zr lies on a site of Mo, with 6 S at 2.51 Å and 6 Mo at 3.25 Å.", "largest_moments_μB": ["Mo 0.34", "Mo 0.34", "Mo -0.31", "Mo -0.31", "Mo 0.30", "Mo 0.30", "Zr 0.10"], "Bader_charges_e": ["Zr +1.97"], "one_electron_levels_in_the_gap_eV": {"HSE06": ["0.65: up, empty, 55% on Mo, 34% on S, 11% on Zr", "1.98: up, empty, 75% on Mo, 25% on S", "0.54: down, empty, 63% on Mo, 29% on S, 8% on Zr", "0.79: down, empty, 52% on Mo, 36% on S, 12% on Zr", "2.13: down, empty, 77% on Mo, 22% on S"], "r²SCAN+rVV10 with spin–orbit coupling": ["0.15: empty", "0.24: empty", "0.34: empty", "1.60: empty"]}, "charge_correction_eV": 0.74, "nearest_atoms": ["Zr 0.00 0.00 0.00", "S -0.01 1.97 1.57", "S 1.70 -0.98 1.57", "S 1.69 -0.98 -1.57", "S -1.71 -0.98 1.57", "S -1.71 -0.98 -1.57", "S -0.01 1.97 -1.57", "Mo -1.60 2.83 0.00", "Mo -3.25 -0.03 0.00", "Mo 1.58 2.83 0.00", "Mo -1.66 -2.79 0.00", "Mo 1.65 -2.80 0.00", "Mo 3.25 -0.03 0.00"], "next_states_found": [{"higher_by_eV": {"HSE06": 0.02}, "net_spin_μB": 3, "structure": "One Zr lies on a site of Mo, with 6 S at 2.51 Å and 6 Mo at 3.25 Å."}]}, {"charge": 0, "method": "HSE06", "net_spin_μB": 0, "structure": "One Zr lies on a site of Mo, with 6 S at 2.50 (×4) and 2.52 (×2) Å and 6 Mo at 3.19 (×2), 3.24 (×2) and 3.26 (×2) Å.", "largest_moments_μB": ["Mo -0.34", "Mo 0.34", "Mo 0.26", "Mo -0.26", "Mo -0.08", "Mo 0.07"], "Bader_charges_e": ["Zr +1.94"], "one_electron_levels_in_the_gap_eV": {"HSE06": ["0.11: up, filled, 66% on Mo, 29% on S, 6% on Zr", "0.79: up, empty, 53% on Mo, 35% on S, 11% on Zr", "0.11: down, filled, 66% on Mo, 29% on S, 6% on Zr", "0.79: down, empty, 53% on Mo, 35% on S, 11% on Zr"], "r²SCAN+rVV10 with spin–orbit coupling": ["0.09 (×2): filled", "0.34 (×2): empty"]}, "nearest_atoms": ["Zr 0.00 0.00 0.00", "S -1.72 -0.99 1.56", "S 1.67 -1.00 1.57", "S 1.67 -1.00 -1.57", "S -1.72 -0.99 -1.56", "S -0.03 1.95 1.57", "S -0.03 1.95 -1.57", "Mo 3.19 -0.01 0.00", "Mo 1.58 2.77 0.00", "Mo -1.61 2.81 0.00", "Mo 1.63 -2.80 0.00", "Mo -3.26 -0.05 0.00", "Mo -1.68 -2.80 0.00"], "next_states_found": [{"higher_by_eV": {"HSE06": 0.03}, "net_spin_μB": 2, "structure": "One Zr lies on a site of Mo, with 6 S at 2.50 (×4) and 2.52 (×2) Å and 6 Mo at 3.18 (×2), 3.24 (×2) and 3.27 (×2) Å."}]}, {"charge": -1, "method": "HSE06", "net_spin_μB": 1, "structure": "One Zr lies on a site of Mo, with 6 S at 2.49 (×2) and 2.52 (×4) Å and 6 Mo at 3.18 (×2), 3.21 (×2) and 3.26 (×2) Å.", "largest_moments_μB": ["Mo 0.27", "Mo 0.26", "Zr 0.12", "Mo 0.08", "Mo 0.08"], "Bader_charges_e": ["Zr +1.91"], "one_electron_levels_in_the_gap_eV": {"HSE06": ["0.15 (×2): up, filled, 67% on Mo, 29% on S", "0.31: up, filled, 51% on Mo, 38% on S, 11% on Zr", "0.24: down, filled, 66% on Mo, 28% on S, 6% on Zr", "0.31: down, filled, 61% on Mo, 31% on S, 8% on Zr", "0.97: down, empty, 52% on Mo, 38% on S, 11% on Zr"], "r²SCAN+rVV10 with spin–orbit coupling": ["0.03: filled", "0.16 (×2): filled", "0.27 (×2): filled", "0.55: empty"]}, "charge_correction_eV": 0.77, "nearest_atoms": ["Zr 0.00 0.00 0.00", "S 1.66 -0.96 1.59", "S 1.66 -0.96 -1.59", "S -0.03 1.97 1.57", "S -1.72 -0.95 1.57", "S -0.03 1.97 -1.57", "S -1.72 -0.95 -1.57", "Mo 1.58 -2.76 0.00", "Mo 3.18 0.01 0.00", "Mo 1.57 2.80 0.00", "Mo -1.64 -2.76 0.00", "Mo -1.61 2.83 0.00", "Mo -3.26 -0.02 0.00"]}, {"charge": -2, "method": "HSE06", "net_spin_μB": 0, "structure": "One Zr lies on a site of Mo, with 6 S at 2.50 Å and 6 Mo at 3.20 Å.", "Bader_charges_e": ["Zr +1.89"], "one_electron_levels_in_the_gap_eV": {"HSE06": ["0.35 (×2): filled, 63% on Mo, 31% on S, 6% on Zr", "0.57: filled, 50% on Mo, 39% on S, 11% on Zr"], "r²SCAN+rVV10 with spin–orbit coupling": ["0.25 (×2): filled", "0.35 (×2): filled", "0.56 (×2): filled"]}, "charge_correction_eV": 3.09, "nearest_atoms": ["Zr 0.00 0.00 0.00", "S 0.00 1.93 1.59", "S -1.67 -0.97 1.59", "S 0.00 1.93 -1.59", "S 1.67 -0.97 1.59", "S 1.67 -0.97 -1.59", "S -1.67 -0.97 -1.60", "Mo -1.59 2.78 0.00", "Mo 1.61 -2.77 0.00", "Mo 3.20 -0.01 0.00", "Mo 1.59 2.78 0.00", "Mo -3.20 -0.01 0.00", "Mo -1.61 -2.77 0.00"]}], "run_times": ["r²SCAN+rVV10 single point in our DFT code (48 atoms): 16 s on 4 vCPUs (AMD EPYC).", "r²SCAN+rVV10 rough relaxations of the search, up to eight in turn, in our DFT code, 15 runs (48 atoms): 29 to 2,213 s each on 4 vCPUs (AMD EPYC, Intel Xeon).", "relaxations with a learned potential, and not DFT (48 atoms): 8 s on one shared H100.", "relaxations with the learned potential PET-MAD, and not DFT (48 atoms): 87 s on 16 vCPUs (AMD EPYC).", "r²SCAN+rVV10 single point in our DFT code, 6 runs (108 atoms): 25 to 73 s each on 16 vCPUs (AMD EPYC).", "r²SCAN+rVV10 relaxation in our DFT code, 8 runs (108 atoms): 34 to 235 s each on 16 vCPUs (AMD EPYC, Intel Xeon).", "HSE06 single point in our DFT code (108 atoms): 13 s on one H200.", "HSE06 relaxation in our DFT code, 8 runs (108 atoms): 12 to 27 s each on one H200.", "HSE06 relaxation in our DFT code (108 atoms): 17 s on one H100.", "HSE06 relaxation in our DFT code (108 atoms): 1,575 s on 16 vCPUs (Intel Xeon).", "HSE06 search for a lower electronic state in our DFT code (108 atoms): 135 s on one H100.", "screened hybrid single point in our DFT code (108 atoms): 22 s on one H200.", "screened hybrid single point with a search for a lower electronic state in our DFT code (108 atoms): 103 s on one H100.", "rev-vdW-DF2 single point in our DFT code (108 atoms): 21 s on 16 vCPUs (AMD EPYC).", "rev-vdW-DF2 relaxation with a search for a lower electronic state in our DFT code, 5 runs (108 atoms): 49 to 293 s each on 16 vCPUs (AMD EPYC, Intel Xeon).", "HSE06 search for a lower electronic state in our DFT code, 4 runs (108 atoms): 30 to 34 s each on one H200.", "r²SCAN+rVV10 search for a lower electronic state in our DFT code, 4 runs (108 atoms): 179 to 210 s each on 16 vCPUs (AMD EPYC).", "screened hybrid single point with a search for a lower electronic state in our DFT code, 4 runs (108 atoms): 28 to 76 s each on one H200.", "r²SCAN+rVV10 spin–orbit single point in our DFT code (108 atoms): 10 s on one H200.", "r²SCAN+rVV10 spin–orbit single point with a search for a lower electronic state in our DFT code, 3 runs (108 atoms): 14 to 34 s each on one H200.", "r²SCAN+rVV10 spin–orbit single point with a search for a lower electronic state in our DFT code (108 atoms): 33 s on one H100."]}